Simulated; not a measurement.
{"formula": "CaCu2GeS4", "space_group": "I-42m", "property": "band gap", "method": {"name": "HSE06, without phonons or spin–orbit coupling, but for the values that name the coupling", "program": "dft", "known_error": "In our tests on 80 compounds of Cu or Ag, HSE06 missed the measured gap by 0.35 eV on average, and was usually too narrow."}, "notes": ["Coordinates of k are in the reciprocal axes of the conventional cell."], "structure": {"cell": {"a": 5.884, "c": 9.432}, "sites": [["Ca", "2a", 0, 0, 0], ["Cu", "4d", 0, 0.5, 0.25], ["Ge", "2b", 0, 0, 0.5], ["S", "8i", 0.2134, 0.2134, 0.3579]], "relaxed_in": "r²SCAN", "starting_structure": "a calculated one from the Alexandria database"}, "values": {"band_gap_eV": 2.52, "gap_type": "indirect", "valence_top_at": "zone-boundary point k = (0.5, 0.5, 0)", "conduction_bottom_at": "Γ", "least_direct_gap_eV": 2.58, "least_direct_gap_at": "Γ", "band_gap_with_spin_orbit_eV": 2.52}, "ground_state": {"method": "r²SCAN", "program": "dft", "energy_above_hull_meV_per_atom": 65, "band_gap_eV": 1.61, "magnetic_order": "none"}, "notes_on_the_results": {"notes": ["Spin–orbit coupling doesn't change the gap in r²SCAN on this structure, and so is taken not to change HSE06's."]}, "run_times": {"this_property": ["HSE06 single point with band energies (8 atoms, 75 k-points, bands at 6 k-points): 17 s on 16 vCPUs (AMD EPYC).", "r²SCAN+SOC single point with band energies (8 atoms, 75 k-points, with a search for the band edges over many further k-points): 16 s on 16 vCPUs (AMD EPYC).", "Together these used 8.8 vCPU-minutes.", "Of these, the runs added for a study of the band edges with spin–orbit coupling (methods run: r²SCAN+SOC) used 4.3 vCPU-minutes.", "A calculation may also rest on runs that weren't added for it."]}}